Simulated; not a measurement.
{"material": "Fm-3m Rh(111) on P-6m2 MoP(10-10)", "family": "joints between two conductors", "design": {"substrate": "MoP", "film": "Rh", "fit": 1}, "method": "One abrupt interface between two stoichiometric slabs in vacuum, at 0 K, with the film strained to the substrate. Indices are on the axes of each space group's standard setting. Each crystal was relaxed beforehand in r²SCAN+rVV10 in VASP. The learned potential PET-MAD ranked its faces and endings, and with D3 chose the arrangement, and but for magnetic metals and some other magnets set the film's thinning and inner displacements and each slab's far face, which DFT holds as they are. r²SCAN+rVV10 in our DFT code (PAW, 480 eV, dipole correction) relaxed up to 6 Å on each side of the interface, and the same atoms of each slab alone, for up to three pairs of endings. The values are those of the pair with the highest work of separation less the cost of its two cuts, which is the potential's less what the bare slabs gain in DFT.", "check_against_measurements": {"summary": "The works were compared with published values for 30 pairs. The 6 pairs of solid elements, whose values rest on estimated surface energies, were 0.27 J/m² off (root mean square), but the 24 of a metal on a carbide, nitride or boride, mostly measured as liquid drops and then raised by 28% (the median by which the solid metals' calculated surface energies exceed their liquids' measured surface tensions), were 1.3 J/m² too high on average, and their differences hardly beat predicting none (1.15 against 1.26 J/m²). The work functions of 41 faces, nearly all of elements, were 0.31 eV off, and 0.11 eV too low on average. Works between other compounds, and the distance, are unchecked. About a fifth of the library was added after this comparison: most of its magnets, ordered alloys and semimetals, every crystal of over 24 atoms, and those with Pr, Nd or a noble gas.", "properties": {"work of separation": {"bar": "missed, with an error in a change of 1.18 J/m², against a bar of 0.45 and 1.44 for predicting no change", "least_change_taken_as_resolved": "1.45 J/m²"}, "contact potential": {"bar": "missed, with an error in a change of 0.41 eV, against a bar of 0.30 and 0.82 for predicting no change", "least_change_taken_as_resolved": "0.45 eV"}}}, "warnings": ["Nothing tests how far the two crystals would react in time, or whether this interface could be grown. Other faces, endings or oxygen contents can give very different values."], "substrate": {"formula": "MoP", "space_group": "P-6m2", "lattice_lengths_A": [3.229, 3.229, 3.18], "face": "(10-10)", "cells_in_the_ending": 1, "outer_planes_before_relaxing": "P, Mo at 0.9 Å, P at 2.8 Å", "on_the_relaxed_bare_face": "each element's outermost atom lies at a depth of 0.0 Å for P and 1.0 Å for Mo", "bare_work_function_eV": 5.42}, "film": {"formula": "Rh", "space_group": "Fm-3m", "lattice_lengths_A": [3.795, 3.795, 3.795], "face": "(111)", "cells_in_the_ending": 1, "outer_planes_before_relaxing": "Rh, Rh at 2.2 Å", "note": "The lattice lengths are the unstrained crystal's, and the bare levels the strained film's.", "bare_work_function_eV": 5.23}, "fit": "5 cells of Rh(111) on 3 of MoP(10-10), with [1-21] along [1-213], in 30.8 Å² and 60 atoms; the film is strained by +1.5% and −2.6% in the plane and +0.5% along its normal", "values": {"work_of_separation_J_per_m2": 4.59, "shortest_distance_across_A": 2.24, "contact_potential_eV": -0.19}, "standard_errors": {}, "definitions": {"work_of_separation_J_per_m2": "The energy to part the interface into two relaxed slabs, with the film still strained.", "shortest_distance_across_A": "The shortest distance between an atom of the substrate and one of the film.", "contact_potential_eV": "The film's work function less the substrate's, on the bare faces that join."}, "search": ["the learned potential PET-MAD, with D3's dispersion, relaxed 32 placings, and has a work of separation of 4.80 J/m² for this one", "MoP ends, before relaxing and in one cell of its face, in P, Mo at 0.9 Å, P at 2.8 Å"], "other_endings": [], "bonding": "shortest distance across 2.24 Å (Rh–P, the film's atom first); contacts within 1.17 times their covalent radii and 0.7 Å of both atoms' shortest: Rh–P 26.0 per nm² at 2.24–2.76 Å", "structure": {"cell_A": [[3.18, 3.229, 0.0], [-6.36, 3.229, 0.0], [0.0, 0.0, 38.4]], "symbols": "Mo P Mo P Mo P Mo P Mo P Mo P Mo P Mo P Mo P Mo P Mo P Mo P Mo P Mo P Mo P Rh Rh Rh Rh Rh Rh Rh Rh Rh Rh Rh Rh Rh Rh Rh Rh Rh Rh Rh Rh Rh Rh Rh Rh Rh Rh Rh Rh Rh Rh", "substrate_atoms": 30, "positions_from_the_learned_potential_A": [[-3.18, 6.46, 6.87], [-1.59, 4.84, 7.57], [-3.18, 4.84, 9.48], [-1.59, 3.23, 10.4], [-3.18, 6.46, 12.27], [-1.59, 4.84, 13.2], [-3.18, 4.84, 15.05], [-1.61, 3.22, 15.96], [-3.19, 3.23, 17.81], [-1.56, 4.83, 18.77], [-0.0, 3.23, 6.87], [-4.77, 4.84, 7.57], [-0.0, 1.61, 9.48], [-4.77, 3.23, 10.4], [0.0, 3.23, 12.27], [1.59, 1.61, 13.2], [0.0, 1.62, 15.06], [-4.77, 3.23, 15.98], [-6.35, 3.23, 17.81], [1.57, 1.64, 18.82], [-3.18, 3.23, 6.87], [-1.59, 1.61, 7.57], [-0.0, 4.84, 9.48], [1.59, 3.23, 10.4], [-3.18, 3.23, 12.27], [-1.59, 1.61, 13.2], [-0.0, 4.84, 15.05], [1.61, 3.23, 15.97], [0.0, 3.22, 17.78], [-1.59, 1.62, 18.75], [-2.2, 1.87, 31.53], [-0.72, 1.43, 29.38], [1.39, 3.57, 27.21], [-2.22, 1.83, 25.02], [-0.76, 1.38, 22.85], [1.31, 3.45, 20.51], [-4.11, 3.81, 31.53], [-2.63, 3.36, 29.38], [-3.7, 2.28, 27.21], [-4.12, 3.76, 25.02], [-2.64, 3.33, 22.83], [-3.72, 2.2, 20.68], [-1.56, 4.46, 31.53], [-0.09, 4.01, 29.38], [-1.15, 2.92, 27.21], [-1.58, 4.41, 25.03], [-0.1, 3.96, 22.84], [-1.2, 2.86, 20.59], [0.35, 2.52, 31.53], [1.82, 2.07, 29.38], [0.76, 0.99, 27.21], [0.33, 2.47, 25.01], [1.8, 2.02, 22.82], [0.66, 0.85, 20.71], [2.89, 3.17, 31.53], [-5.17, 2.72, 29.38], [-3.06, 4.86, 27.21], [2.87, 3.12, 25.0], [-5.19, 2.65, 22.86], [-3.12, 4.76, 20.44]], "relaxed_positions_A": [[-3.18, 6.46, 6.87], [-1.59, 4.84, 7.57], [-3.18, 4.84, 9.48], [-1.59, 3.23, 10.4], [-3.18, 6.46, 12.27], [-1.59, 4.84, 13.2], [-3.18, 4.85, 15.06], [-1.6, 3.23, 15.98], [-3.18, 3.24, 17.83], [-1.56, 4.84, 18.78], [-0.0, 3.23, 6.87], [-4.77, 4.84, 7.57], [-0.0, 1.61, 9.48], [-4.77, 3.23, 10.4], [0.0, 3.23, 12.27], [1.59, 1.61, 13.2], [0.0, 1.62, 15.07], [-4.76, 3.23, 16.0], [-6.34, 3.24, 17.83], [1.57, 1.64, 18.83], [-3.18, 3.23, 6.87], [-1.59, 1.61, 7.57], [-0.0, 4.84, 9.48], [1.59, 3.23, 10.4], [-3.18, 3.23, 12.27], [-1.59, 1.61, 13.2], [0.0, 4.84, 15.06], [1.61, 3.23, 15.98], [0.01, 3.23, 17.8], [-1.58, 1.62, 18.77], [-2.22, 1.86, 31.58], [-0.75, 1.41, 29.43], [1.37, 3.55, 27.26], [-2.24, 1.82, 25.07], [-0.78, 1.37, 22.89], [1.3, 3.47, 20.56], [-4.13, 3.79, 31.58], [-2.65, 3.35, 29.43], [-3.72, 2.26, 27.26], [-4.15, 3.75, 25.06], [-2.67, 3.32, 22.88], [-3.75, 2.19, 20.71], [-1.58, 4.44, 31.58], [-0.11, 3.99, 29.43], [-1.17, 2.91, 27.26], [-1.6, 4.4, 25.07], [-0.12, 3.94, 22.89], [-1.21, 2.83, 20.64], [0.32, 2.5, 31.58], [1.8, 2.05, 29.43], [0.73, 0.97, 27.26], [0.3, 2.46, 25.06], [1.79, 2.0, 22.87], [0.67, 0.87, 20.73], [2.87, 3.15, 31.58], [-5.2, 2.7, 29.43], [-3.08, 4.84, 27.26], [2.85, 3.1, 25.05], [-5.21, 2.64, 22.9], [-3.13, 4.75, 20.48]], "largest_force_eV_per_A": 0.019}, "run_times": ["structure search with the learned potential PET-MAD and D3 (60 atoms): 73 s on 16 vCPUs (Intel Xeon).", "r²SCAN+rVV10 relaxation of a slab in our DFT code, 3 runs (30 to 60 atoms): 39 to 146 s each on 16 vCPUs (AMD EPYC).", "r²SCAN+rVV10 single point of a slab in our DFT code, 3 runs (30 to 60 atoms): 27 to 118 s each on 16 vCPUs (AMD EPYC)."]}